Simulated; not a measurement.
{"material": "amorphous SiO₂/largely crystalline HfO₂ with an oxide layer of 75% Tb and 25% Mg", "family": "dipole layers between amorphous silica and largely crystalline hafnia", "design": {"dopant": "Tb", "codopant": "Mg", "share": 25}, "added_cations_1e14_per_cm2": {"Mg": 1.81, "Tb": 5.44}, "method": "Learned potentials made this structure. NEP89 quenched the two films, and PET-MAD relaxed them, and then, with every mass set to 25 u, melted the middle of the stack at 5000 K, held it at 3200 K for 4.5 ps, cooled it to 1400 K in 9 ps and then to 100 K, and relaxed it. r²SCAN in our DFT code at 500 eV (PAW, Γ point, dipole correction) then relaxed it for up to 12 steps, towards 0.12 eV/Å. Atoms tagged 0 stayed where the potentials put them, and those tagged 2 moved as one body. The undoped stacks' and crystalline oxides' values were calculated beforehand in our DFT code, with the same PAW files. A threshold shift is the vacuum step of a blank, which is the same stack with a layer of HfO₂, less this stack's. The learned potential is poor for open 4f shells, so it melted Y in place of Tb, and only the DFT relaxation tells the two apart. There Tb is trivalent, with its 4f electrons held in the core, so their levels are left out of the gap.", "check_against_measurements": "This method missed its check: for six elements, differences between mean shifts were 0.32 V off, where 0.25 was allowed and predicting no change gives 0.44. That supports a large change's direction, and not its size. The other quantities are unchecked. No measured shift was compared for Tb.", "limits": "There is no silicon channel, gate metal or fixed charge, and the layer was put at the interface by hand. The potentials have no explicit long-range electrostatics. PET-MAD's energies favour large dipoles more than r²SCAN's do, so it probably exaggerates differences between layers. The slab's free faces can set its gap. The melt's height is fixed by an assumed volume for each oxide, which the added thickness mostly repeats.", "note": "This is one small glass. Its step scatters from glass to glass by 0.6 to 1.2 V, depending on the layer, so only the mean of many is a prediction. A state's shares are as our DFT code divides it among the atoms, and another division would give other shares.", "caution": "Some of these results are doubtful; see the notes after them.", "zero_of_the_shifts": "The blank only adds HfO₂ to HfO₂, which should shift nothing, yet its vacuum step lies 0.26 ± 0.05 V from that of the stack with no layer, for an unknown cause. So the zero of these shifts is unsure by about that much, and those from the blank were mostly more negative than the measured ones.", "threshold_shift_of_all_cells_V": {"mean": -0.389, "standard_error": 0.071, "cells": 128, "mean_from_the_stack_with_no_layer": -0.124}, "r2SCAN": {"vacuum_step_hafnia_less_silica_eV": -1.233, "slab_gap_eV": 4.22, "highest_filled_state_shares": {"O": 0.95, "Si": 0.0, "Hf": 0.05, "Tb": 0.0, "Mg": 0.0}, "lowest_empty_state_shares": {"O": 0.51, "Si": 0.0, "Hf": 0.47, "Tb": 0.02, "Mg": 0.0}, "threshold_shift_V": 0.142, "largest_force_left_eV_per_angstrom": 0.082, "dopants": {"Mg": {"effective_coordination_number": 4.22, "oxygen_bond_angstrom": 2.015, "share_of_its_oxygens_on_Si": 0.33, "share_of_its_oxygens_on_Hf": 0.67}, "Tb": {"effective_coordination_number": 5.55, "oxygen_bond_angstrom": 2.294, "share_of_its_oxygens_on_Si": 0.42, "share_of_its_oxygens_on_Hf": 0.62}}, "Si_O_Si_bridges": 43, "oxygens_on_one_Si": 10, "O_O_bonds": 0}, "structure_from_the_learned_potentials": {"cell_angstrom": [10.5, 10.5, 29.0], "elements": "O O O Si O O Si Si O O O O O O Si O O Si Si O O O Si O O Si Si Si Si O O O Si Si O O O O O O O O O Si O Si O O O O O O Si Si Si O Si O Si O Si O O Si O Si Si O O O O O O O Hf Hf O O O Hf O O O Hf O Hf Hf O O O O Hf O Hf O O Hf O Hf O Hf O O Hf O Hf O O O O O O Hf O O O O Hf Hf Hf O O O O O Hf O Hf O O O Hf Hf Hf O O Hf O Hf O O O O O O O Tb O Mg Tb Tb O Tb Tb O O O O Tb O O Mg O", "tags": "0101010001001100011110011111000000101000011100110011001110000000111100112121111221111222211111112111122221221222211122112221111212112112212211211111111111111111111", "positions_angstrom": [[1.491, 1.993, 8.812], [2.344, 3.954, 10.409], [9.067, 2.102, 5.307], [5.191, 9.283, 11.62], [9.126, 8.83, 7.464], [1.27, 6.254, 11.019], [10.117, 4.784, 8.188], [3.852, 3.66, 6.476], [1.049, 8.034, 7.531], [5.176, 8.514, 10.178], [8.272, 7.332, 5.464], [5.706, 0.946, 8.034], [7.104, 2.316, 9.595], [0.373, 10.161, 8.732], [5.2, 6.271, 7.09], [8.322, 10.027, 5.269], [3.523, 3.583, 8.036], [0.81, 0.81, 9.727], [1.942, 4.932, 11.617], [0.785, 1.917, 13.658], [7.956, 1.758, 11.984], [2.605, 4.09, 5.563], [10.39, 8.672, 8.467], [1.748, 0.027, 10.85], [9.411, 6.581, 12.008], [7.121, 2.902, 11.114], [8.744, 0.548, 11.199], [0.888, 3.481, 14.026], [1.323, 4.971, 5.938], [8.034, 4.657, 5.66], [4.728, 7.453, 6.084], [4.507, 6.543, 8.538], [7.152, 0.854, 8.785], [3.943, 8.838, 6.38], [2.641, 8.066, 10.114], [4.949, 4.838, 6.386], [9.962, 5.044, 9.765], [9.481, 3.463, 7.484], [6.614, 1.457, 5.588], [8.233, 0.871, 7.566], [0.058, 4.29, 5.198], [7.806, 10.399, 9.976], [2.277, 3.95, 14.777], [3.995, 7.958, 9.202], [1.112, 4.947, 7.566], [1.286, 8.006, 5.918], [10.001, 1.34, 10.495], [3.805, 1.875, 10.054], [4.82, 10.1, 5.953], [6.773, 6.34, 7.351], [5.552, 2.939, 11.715], [10.082, 7.811, 9.786], [9.26, 3.594, 5.867], [5.319, 1.043, 6.443], [2.799, 2.884, 9.291], [6.075, 8.598, 12.743], [4.496, 1.682, 11.504], [9.29, 6.03, 7.549], [9.034, 8.709, 5.84], [0.013, 8.662, 5.19], [8.076, 6.075, 6.467], [2.578, 8.879, 5.53], [1.52, 6.485, 5.441], [8.101, 0.973, 5.943], [9.284, 10.111, 12.391], [2.223, 9.037, 11.331], [10.212, 6.423, 10.636], [1.362, 8.59, 12.635], [3.565, 8.89, 7.959], [4.25, 2.17, 6.047], [5.447, 0.364, 11.387], [3.543, 1.732, 12.779], [6.84, 5.354, 23.103], [2.879, 0.838, 16.091], [4.128, 5.591, 23.203], [2.816, 8.746, 19.274], [0.383, 10.344, 15.142], [2.236, 4.051, 19.979], [0.672, 7.241, 15.054], [4.245, 1.688, 23.243], [8.152, 0.239, 23.245], [1.036, 9.988, 19.662], [3.834, 4.027, 17.704], [9.474, 9.332, 19.404], [7.183, 2.459, 17.596], [6.91, 7.281, 22.417], [1.346, 3.547, 21.634], [5.206, 7.304, 23.636], [10.426, 3.471, 23.222], [4.829, 6.36, 14.44], [7.503, 9.406, 18.773], [8.81, 5.652, 19.331], [4.656, 2.838, 15.292], [0.797, 0.266, 17.017], [8.17, 1.24, 20.781], [7.427, 3.902, 20.037], [9.502, 9.061, 23.038], [2.043, 7.024, 20.052], [2.97, 5.408, 18.833], [7.085, 6.464, 18.815], [8.473, 2.36, 19.043], [7.968, 8.039, 23.81], [8.255, 6.164, 21.272], [9.118, 5.09, 22.797], [5.635, 1.937, 21.81], [4.238, 9.85, 16.518], [2.659, 2.097, 22.161], [4.838, 5.378, 21.388], [5.909, 8.335, 16.538], [2.274, 5.003, 22.64], [2.923, 10.48, 23.402], [8.427, 8.994, 21.328], [6.33, 3.859, 21.655], [1.548, 5.692, 17.468], [9.518, 0.765, 18.202], [8.239, 1.373, 15.23], [10.201, 6.75, 23.283], [4.118, 8.917, 22.872], [6.625, 2.395, 15.713], [5.991, 8.012, 18.523], [4.575, 3.638, 23.717], [5.436, 10.498, 23.363], [7.963, 3.278, 22.701], [5.785, 0.505, 16.085], [9.343, 5.875, 17.176], [2.963, 2.916, 16.39], [7.904, 6.592, 14.163], [9.329, 1.782, 22.58], [4.534, 9.662, 18.53], [0.15, 0.333, 23.19], [6.874, 3.853, 14.335], [6.389, 7.722, 14.527], [6.772, 0.098, 21.737], [0.23, 7.181, 17.025], [2.143, 9.136, 17.376], [2.821, 7.331, 23.098], [1.632, 0.201, 21.669], [9.917, 9.066, 17.315], [1.238, 6.808, 21.891], [5.743, 8.752, 21.47], [0.268, 1.807, 21.099], [10.465, 5.136, 21.191], [0.78, 8.777, 22.006], [3.278, 9.576, 21.068], [0.778, 4.296, 12.597], [9.675, 3.847, 18.713], [8.613, 4.793, 13.323], [4.156, 7.133, 18.726], [10.443, 4.127, 16.916], [9.624, 8.175, 13.606], [2.318, 0.243, 13.871], [3.169, 5.425, 12.529], [2.726, 7.138, 14.076], [7.88, 10.15, 16.602], [8.018, 9.012, 14.842], [3.563, 9.0, 14.832], [7.692, 4.325, 11.437], [10.113, 3.986, 14.884], [4.788, 4.25, 13.665], [3.625, 9.286, 12.16], [1.053, 2.366, 16.964], [9.588, 0.904, 13.977], [9.934, 7.408, 19.262]]}, "structure_after_r2SCAN": {"cell_angstrom": [10.5, 10.5, 29.0], "elements": "O O O Si O O Si Si O O O O O O Si O O Si Si O O O Si O O Si Si Si Si O O O Si Si O O O O O O O O O Si O Si O O O O O O Si Si Si O Si O Si O Si O O Si O Si Si O O O O O O O Hf Hf O O O Hf O O O Hf O Hf Hf O O O O Hf O Hf O O Hf O Hf O Hf O O Hf O Hf O O O O O O Hf O O O O Hf Hf Hf O O O O O Hf O Hf O O O Hf Hf Hf O O Hf O Hf O O O O O O O Tb O Mg Tb Tb O Tb Tb O O O O Tb O O Mg O", "tags": "0101010001001100011110011111000000101000011100110011001110000000111100112121111221111222211111112111122221221222211122112221111212112112212211211111111111111111111", "positions_angstrom": [[1.491, 1.993, 8.812], [2.391, 3.93, 10.382], [9.067, 2.102, 5.307], [5.22, 9.29, 11.558], [9.126, 8.83, 7.464], [1.279, 6.238, 10.953], [10.117, 4.784, 8.188], [3.852, 3.66, 6.476], [1.049, 8.034, 7.531], [5.203, 8.546, 10.109], [8.272, 7.332, 5.464], [5.706, 0.946, 8.034], [7.125, 2.328, 9.546], [0.367, 10.164, 8.717], [5.2, 6.271, 7.09], [8.322, 10.027, 5.269], [3.523, 3.583, 8.036], [0.799, 0.811, 9.716], [1.959, 4.926, 11.554], [0.831, 1.878, 13.59], [7.953, 1.781, 11.94], [2.605, 4.09, 5.563], [10.39, 8.672, 8.467], [1.722, 0.016, 10.839], [9.429, 6.563, 11.992], [7.131, 2.923, 11.056], [8.742, 0.563, 11.172], [0.926, 3.441, 13.944], [1.323, 4.971, 5.938], [8.034, 4.657, 5.66], [4.728, 7.453, 6.084], [4.507, 6.543, 8.538], [7.152, 0.854, 8.785], [3.943, 8.838, 6.38], [2.66, 8.045, 10.102], [4.949, 4.838, 6.386], [9.952, 5.028, 9.76], [9.481, 3.463, 7.484], [6.614, 1.457, 5.588], [8.233, 0.871, 7.566], [0.058, 4.29, 5.198], [7.806, 10.396, 9.961], [2.309, 3.906, 14.702], [4.005, 7.956, 9.188], [1.112, 4.947, 7.566], [1.286, 8.006, 5.918], [9.992, 1.364, 10.466], [3.813, 1.812, 10.007], [4.82, 10.1, 5.953], [6.773, 6.34, 7.351], [5.556, 2.946, 11.625], [10.084, 7.809, 9.781], [9.26, 3.594, 5.867], [5.319, 1.043, 6.443], [2.815, 2.851, 9.275], [6.073, 8.527, 12.646], [4.528, 1.665, 11.453], [9.29, 6.03, 7.549], [9.034, 8.709, 5.84], [0.013, 8.662, 5.19], [8.076, 6.075, 6.467], [2.578, 8.879, 5.53], [1.52, 6.485, 5.441], [8.101, 0.973, 5.943], [9.297, 10.117, 12.342], [2.243, 9.034, 11.298], [10.212, 6.412, 10.617], [1.413, 8.572, 12.611], [3.565, 8.89, 7.959], [4.25, 2.17, 6.047], [5.515, 0.371, 11.364], [3.582, 1.739, 12.73], [6.731, 5.212, 22.897], [2.874, 0.732, 16.023], [4.019, 5.449, 22.997], [2.792, 8.592, 19.095], [0.368, 10.25, 15.043], [2.135, 3.906, 19.782], [0.652, 7.148, 14.984], [4.135, 1.547, 23.037], [8.043, 0.098, 23.039], [0.997, 9.879, 19.44], [3.883, 3.855, 17.653], [9.426, 9.193, 19.253], [7.142, 2.218, 17.49], [6.8, 7.14, 22.211], [1.237, 3.405, 21.428], [5.097, 7.162, 23.43], [10.316, 3.33, 23.016], [4.828, 6.281, 14.401], [7.451, 9.33, 18.665], [8.771, 5.513, 19.155], [4.641, 2.749, 15.209], [0.784, 0.144, 16.932], [8.068, 1.101, 20.608], [7.351, 3.769, 19.847], [9.393, 8.92, 22.832], [2.012, 6.876, 19.879], [3.002, 5.262, 18.728], [7.073, 6.352, 18.576], [8.449, 2.222, 18.911], [7.859, 7.898, 23.604], [8.146, 6.022, 21.066], [9.009, 4.949, 22.591], [5.526, 1.796, 21.604], [4.267, 9.768, 16.384], [2.549, 1.956, 21.955], [4.729, 5.236, 21.182], [5.91, 8.266, 16.434], [2.165, 4.862, 22.434], [2.814, 10.339, 23.196], [8.318, 8.853, 21.122], [6.221, 3.718, 21.449], [1.624, 5.562, 17.317], [9.5, 0.648, 18.047], [8.246, 1.344, 15.121], [10.092, 6.609, 23.077], [4.008, 8.776, 22.666], [6.608, 2.318, 15.597], [5.978, 7.91, 18.405], [4.466, 3.497, 23.511], [5.327, 10.357, 23.157], [7.854, 3.136, 22.495], [5.769, 0.421, 15.88], [9.395, 5.763, 17.06], [2.966, 2.822, 16.31], [7.9, 6.548, 14.118], [9.22, 1.641, 22.374], [4.487, 9.552, 18.389], [0.041, 0.192, 22.984], [6.862, 3.8, 14.246], [6.374, 7.661, 14.438], [6.663, -0.044, 21.531], [0.277, 7.077, 16.947], [2.087, 8.931, 17.21], [2.712, 7.19, 22.892], [1.522, 0.06, 21.463], [9.866, 8.931, 17.188], [1.128, 6.667, 21.685], [5.633, 8.611, 21.264], [0.142, 1.67, 20.878], [10.351, 4.992, 20.981], [0.67, 8.636, 21.8], [3.183, 9.45, 20.88], [0.809, 4.259, 12.522], [9.631, 3.711, 18.551], [8.622, 4.75, 13.275], [4.158, 7.017, 18.609], [10.486, 4.021, 16.811], [9.625, 8.162, 13.589], [2.337, 0.181, 13.782], [3.184, 5.429, 12.452], [2.711, 7.045, 14.043], [7.854, 10.115, 16.504], [7.959, 8.988, 14.722], [3.598, 8.923, 14.712], [7.692, 4.351, 11.357], [10.147, 3.918, 14.802], [4.764, 4.182, 13.582], [3.652, 9.352, 12.074], [1.059, 2.252, 16.856], [9.63, 0.893, 13.918], [9.915, 7.278, 19.16]]}, "notes_on_the_results": {"known_limit": "Where our DFT code holds a lanthanide's 4f shell in the core, it uses pslibrary's PAW files with an added f projector. That projector was set by agreement with VASP, so a repeat in VASP isn't wholly independent. "}, "run_times": ["melt and quench of 2 cells with the learned potential PET-MAD, 64 runs (163 atoms): 2,876 to 5,284 s each on 4 vCPUs (AMD EPYC, Intel Xeon).", "r²SCAN relaxation in our DFT code, 128 runs (163 atoms): 132 to 1,214 s each on 16 vCPUs (AMD EPYC, Intel Xeon).", "HSE06 single point in our DFT code, 4 runs (163 atoms): 536 to 1,090 s each on 16 vCPUs (AMD EPYC, Intel Xeon)."]}